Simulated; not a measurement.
{"formula": "CuBr", "space_group": "F-43m", "property": "relaxed structure and ground state", "method": {"name": "r²SCAN+D3", "program": "dft", "in_general": "The crystal is relaxed with density functional theory in a plane-wave PAW code, using r²SCAN+D3, with spin. That is r²SCAN, a meta-GGA functional, with the D3(BJ) correction for dispersion forces. DFT starts from a learned potential's guess (PET-MAD or PET-OMat) where that lies near the starting structure, and from the starting structure too where the guess goes far. A few collinear magnetic orders are tried wherever a moment survives, and the relaxation keeps the starting symmetry unless such an order lowers it. All this is at 0 K, for perfectly ordered crystals, without zero-point energy, spin–orbit coupling or a Hubbard U. D3 adds an attraction between pairs of atoms, whose strength goes by their elements and their numbers of neighbours. It is used with Becke–Johnson damping and without its three-body term. D4 has one, but its pair terms differ too, since they depend on charges and have other fitted numbers. In the binding between layers, chains or molecules, that difference outweighed the triples in about half of 38 crystals that we compared. For some elements the pairs' strength can change abruptly with the number of neighbours, which put steps of up to 75 meV per atom in the energies of their measured crystals as we scaled the cells. Such steps turned up with Cr, Mn, Fe, Co, Ni, Ge, Mo, Tc, Ru, Pd, In, Sn, W, Re, Tl and Pb, though seldom with some of them.", "caveats": ["r²SCAN binds monovalent Cu in halides too weakly against divalent Cu and the metal, by 0.3 to 0.5 eV for each Cu atom in our tests against measurement. So it makes the real CuCl, CuBr and CuI unstable, and halides with less Cu too stable."]}, "notes": ["r²SCAN binds monovalent Cu in halides too weakly against divalent Cu and the metal, by 0.3 to 0.5 eV for each Cu atom in our tests against measurement. So it makes the real CuCl, CuBr and CuI unstable, and halides with less Cu too stable."], "values": {"volume_Å3_per_atom": 22.15, "density_g_per_cm3": 5.38, "formation_energy_eV_per_atom": -0.28, "band_gap_eV": 0.95, "least_direct_gap_eV": 0.95, "magnetic_order": "none"}, "structure": {"cell": {"a": 5.617}, "sites": [["Cu", "4a", 0, 0, 0], ["Br", "4c", 0.25, 0.25, 0.25]], "relaxed_in": "r²SCAN+D3", "starting_structure": "a measured one from the Crystallography Open Database", "before_relaxation": {"space_group": "F-43m", "cell": {"a": 5.695}, "sites": [["Cu", "4a", 0, 0, 0], ["Br", "4c", 0.25, 0.25, 0.25]]}}, "measured": ["Measured at an unlisted temperature: a = 5.695 Å (Hull and Keen, Physical Review B, 1994; COD 9013929). The relaxed volume is 4.0% smaller."], "notes_on_the_results": {"notes": ["Relaxed CuBr: space group F-43m, 2 atoms in the primitive cell, 22.15 Å³ per atom, 5.38 g/cm³", "Neighbours: Cu has 4 Br at 2.43 Å [CuBr₄ tetrahedron]. Br has 4 Cu at 2.43 Å. The shortest Cu–Cu distance is 3.97 Å.", "Formation energy: −0.280 eV per atom, from fcc Cu (space group Fm-3m) and solid Br₂ (space group Cmce).", "Magnetism: no moments. No lower state came from starting with parallel or opposed spins.", "Band gap (r²SCAN+D3): 0.95 eV, direct, at Γ."]}, "run_times": {"this_calculation": ["r²SCAN+D3 single point, 6 runs: from 1 s (2 atoms, 7×7×7 k-mesh, light settings) to 15 s (4 atoms, 256 k-points, spin-polarised, light settings) on 4 vCPUs (Intel Xeon), summing to 28 s.", "r²SCAN+D3 relaxation (2 atoms, 432 k-points, 4 steps): 5 s on 4 vCPUs (Intel Xeon).", "r²SCAN+D3 single point with band energies, 2 runs (2 atoms, 8×8×8 k-mesh): 4 s (bands at 2 k-points) and 12 s (bands at 108 k-points) on 4 vCPUs (Intel Xeon).", "s-dftd3, D3 dispersion energies at several volumes (2 atoms): 1 s on 4 vCPUs (AMD EPYC).", "Together these used 3.3 vCPU-minutes."]}}